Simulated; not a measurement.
{"material": "amorphous SiO₂/largely crystalline HfO₂ with an oxide layer of 50% Ga and 50% Ta", "family": "dipole layers between amorphous silica and largely crystalline hafnia", "design": {"dopant": "Ta", "codopant": "Ga", "share": 50}, "added_cations_1e14_per_cm2": {"Ga": 3.63, "Ta": 3.63}, "method": "Learned potentials made this structure. NEP89 quenched the two films, and PET-MAD relaxed them, and then, with every mass set to 25 u, melted the middle of the stack at 5000 K, held it at 3200 K for 4.5 ps, cooled it to 1400 K in 9 ps and then to 100 K, and relaxed it. r²SCAN at 500 eV (PAW, Γ point, dipole correction) then relaxed it for up to 12 steps, towards 0.12 eV/Å. Atoms tagged 0 stayed where the potentials put them, and those tagged 2 moved as one body. The undoped stacks' and crystalline oxides' values were calculated beforehand in the DFT code, with the same PAW files. A threshold shift is the vacuum step of a blank, which is the same stack with a layer of HfO₂, less this stack's.", "check_against_measurements": "This method missed its check: for six elements, differences between mean shifts were 0.32 V off, where 0.25 was allowed and predicting no change gives 0.44. That supports a large change's direction, and not its size. The other quantities are unchecked. No measured shift was compared for Ga.", "limits": "There is no silicon channel, gate metal or fixed charge, and the layer was put at the interface by hand. The potentials have no explicit long-range electrostatics. PET-MAD's energies favour large dipoles more than r²SCAN's do, so it probably exaggerates differences between layers. The slab's free faces can set its gap. The melt's height is fixed by an assumed volume for each oxide, which the added thickness mostly repeats.", "note": "This is one small glass. Its step scatters from glass to glass by 0.6 to 1.2 V, depending on the layer, so only the mean of many is a prediction. A state's shares are as the DFT code divides it among the atoms, and another division would give other shares.", "zero_of_the_shifts": "The blank only adds HfO₂ to HfO₂, which should shift nothing, yet its vacuum step lies 0.26 ± 0.05 V from that of the stack with no layer, for an unknown cause. So the zero of these shifts is unsure by about that much, and those from the blank were mostly more negative than the measured ones.", "threshold_shift_of_all_cells_V": {"mean": 0.022, "standard_error": 0.058, "cells": 127, "mean_from_the_stack_with_no_layer": 0.29}, "r2SCAN": {"vacuum_step_hafnia_less_silica_eV": -0.186, "slab_gap_eV": 3.191, "highest_filled_state_shares": {"O": 0.95, "Si": 0.0, "Hf": 0.05, "Ga": 0.0, "Ta": 0.0}, "lowest_empty_state_shares": {"O": 0.32, "Si": 0.01, "Hf": 0.02, "Ga": 0.02, "Ta": 0.63}, "threshold_shift_V": -0.959, "largest_force_left_eV_per_angstrom": 0.102, "dopants": {"Ga": {"effective_coordination_number": 4.15, "oxygen_bond_angstrom": 1.863, "share_of_its_oxygens_on_Si": 0.12, "share_of_its_oxygens_on_Hf": 0.81}, "Ta": {"effective_coordination_number": 4.72, "oxygen_bond_angstrom": 1.919, "share_of_its_oxygens_on_Si": 0.33, "share_of_its_oxygens_on_Hf": 0.5}}, "Si_O_Si_bridges": 43, "oxygens_on_one_Si": 10, "O_O_bonds": 0}, "structure_from_the_learned_potentials": {"cell_angstrom": [10.5, 10.5, 29.0], "elements": "O O O O O O O O O Si O O Si Si O Si Si Si O O O O O O O Si O O O O O Si O O O O O O O O O O Si Si Si O Si O O O Si O O O Si Si O O Si Si Si O Si O Si Si O O Si O Si Si O Hf O O Hf Hf Hf O O Hf Hf O O O O Hf O O O O Hf Hf Hf Hf Hf O O O O Hf Hf O O O Hf O Hf O O O Hf Hf O O Hf O O Hf O Hf O O O Hf Hf O O O O O O Hf O O O O O O O O O O O O O O O Ga O Ga O Ta Ga Ta O O O O O O O O Ta Ta Ga O", "tags": "011011101101010001010010001001110010000111001101111111010001000001001111211122121221111211221111112221122222122211212222221212211111221222121111111111111111111111111111", "positions_angstrom": [[2.528, 2.356, 7.77], [2.453, 8.209, 10.888], [1.23, 10.128, 9.597], [9.384, 2.866, 5.498], [1.986, 3.554, 12.414], [9.452, 6.398, 12.333], [10.03, 1.664, 11.273], [5.701, 1.542, 8.156], [5.05, 1.952, 10.716], [1.568, 7.241, 9.942], [9.777, 0.232, 5.767], [1.739, 5.68, 10.446], [1.121, 2.605, 8.544], [8.518, 1.037, 11.058], [4.651, 5.591, 5.228], [5.046, 5.304, 8.382], [5.757, 1.38, 6.543], [10.202, 9.45, 9.638], [10.267, 6.33, 7.583], [7.889, 1.034, 12.527], [6.161, 8.542, 7.885], [0.676, 4.146, 8.388], [4.726, 7.75, 13.033], [8.3, 8.687, 6.216], [2.06, 7.514, 8.368], [2.782, 2.344, 6.152], [3.016, 0.397, 11.247], [6.246, 7.569, 5.442], [6.214, 5.723, 7.35], [9.029, 10.043, 10.604], [0.042, 7.875, 9.999], [9.064, 5.17, 11.341], [2.756, 3.814, 5.464], [6.211, 10.37, 6.068], [7.565, 1.907, 10.009], [10.495, 1.789, 7.703], [9.468, 9.701, 8.222], [2.093, 6.323, 6.059], [4.251, 1.66, 5.93], [4.036, 9.367, 9.284], [1.601, 2.805, 10.106], [6.057, 8.315, 10.673], [6.706, 8.83, 6.388], [8.045, 3.649, 6.084], [4.991, 6.72, 14.274], [4.209, 1.795, 13.246], [3.29, 5.213, 6.046], [8.201, 5.161, 14.533], [10.348, 4.174, 11.493], [4.749, 6.675, 9.216], [2.711, 9.69, 10.221], [5.661, 3.988, 9.209], [5.312, 10.229, 12.213], [7.709, 4.552, 11.978], [1.117, 7.121, 7.097], [4.406, 1.016, 11.863], [1.428, 1.684, 5.503], [7.371, 4.934, 5.256], [9.78, 4.975, 8.349], [1.419, 4.185, 11.007], [6.162, 5.963, 5.745], [6.855, 2.518, 6.107], [9.676, 9.382, 6.651], [8.59, 4.231, 7.524], [10.389, 1.69, 6.071], [5.26, 8.243, 9.235], [3.717, 4.89, 7.577], [0.492, 8.458, 6.406], [5.798, 8.703, 12.244], [9.056, 5.402, 9.747], [6.028, 2.391, 9.512], [7.043, 4.567, 13.491], [3.552, 9.104, 23.772], [3.049, 9.502, 16.858], [9.555, 4.198, 18.128], [0.908, 2.433, 19.069], [1.803, 2.704, 23.342], [1.804, 7.953, 23.34], [2.108, 7.35, 19.734], [7.055, 6.664, 23.708], [6.262, 2.845, 18.72], [3.552, 5.289, 22.241], [5.303, 7.952, 23.34], [1.105, 0.727, 13.682], [9.151, 7.88, 14.912], [3.563, 3.164, 18.955], [6.586, 7.812, 19.101], [0.057, 0.039, 22.241], [7.859, 6.005, 17.415], [7.1, 8.71, 13.221], [0.051, 3.854, 23.765], [5.302, 9.419, 21.952], [8.848, 5.865, 19.324], [1.865, 0.579, 19.513], [1.962, 5.727, 15.985], [8.129, 1.754, 14.362], [1.793, 4.315, 18.985], [1.862, 6.251, 17.936], [0.054, 6.665, 23.708], [3.554, 1.414, 23.714], [1.804, 4.168, 21.95], [6.517, 1.436, 17.445], [5.264, 4.366, 19.472], [8.806, 9.423, 21.948], [1.805, 1.442, 21.76], [8.806, 6.694, 21.754], [8.803, 2.702, 23.335], [0.054, 9.106, 23.766], [9.765, 2.164, 17.828], [7.05, 3.853, 23.761], [5.3, 1.44, 21.754], [7.054, 1.413, 23.705], [8.755, 9.577, 19.494], [5.194, 9.298, 19.615], [5.303, 6.691, 21.756], [7.097, 5.173, 20.1], [5.302, 2.703, 23.335], [8.803, 4.171, 21.947], [8.809, 1.443, 21.752], [0.053, 5.288, 22.24], [1.806, 6.69, 21.757], [7.054, 0.036, 22.239], [1.86, 9.136, 18.769], [3.553, 3.856, 23.768], [8.433, 0.679, 18.16], [7.052, 5.288, 22.24], [3.553, 0.038, 22.246], [1.215, 6.534, 14.193], [4.457, 8.147, 17.536], [3.72, 6.247, 15.169], [3.265, 5.334, 20.06], [10.452, 10.481, 20.069], [1.806, 9.417, 21.948], [8.805, 7.955, 23.336], [1.357, 9.096, 15.942], [3.553, 6.663, 23.712], [0.054, 1.414, 23.712], [5.301, 4.169, 21.946], [3.812, 7.958, 20.148], [7.054, 9.104, 23.765], [10.346, 5.283, 15.796], [8.19, 2.74, 16.37], [4.906, 2.22, 16.242], [3.653, 0.136, 20.183], [0.291, 5.41, 20.057], [2.214, 3.906, 16.832], [9.834, 2.801, 13.893], [3.931, 10.101, 15.266], [2.625, 0.858, 17.601], [3.403, 2.491, 17.238], [7.402, 8.783, 16.858], [8.65, 4.625, 16.445], [6.654, 0.472, 15.212], [0.597, 2.194, 12.723], [4.824, 1.052, 14.762], [6.112, 7.164, 17.418], [9.411, 7.768, 19.144], [5.319, 0.05, 18.035], [0.25, 1.433, 16.398], [6.726, 3.088, 13.977], [9.077, 10.397, 14.91], [5.261, 5.518, 17.883], [6.995, 10.15, 20.192], [5.719, 5.457, 13.553], [7.626, 9.087, 15.053], [9.891, 6.374, 14.205], [0.445, 10.486, 15.28], [6.095, 7.394, 15.321]]}, "structure_after_r2SCAN": {"cell_angstrom": [10.5, 10.5, 29.0], "elements": "O O O O O O O O O Si O O Si Si O Si Si Si O O O O O O O Si O O O O O Si O O O O O O O O O O Si Si Si O Si O O O Si O O O Si Si O O Si Si Si O Si O Si Si O O Si O Si Si O Hf O O Hf Hf Hf O O Hf Hf O O O O Hf O O O O Hf Hf Hf Hf Hf O O O O Hf Hf O O O Hf O Hf O O O Hf Hf O O Hf O O Hf O Hf O O O Hf Hf O O O O O O Hf O O O O O O O O O O O O O O O Ga O Ga O Ta Ga Ta O O O O O O O O Ta Ta Ga O", "tags": "011011101101010001010010001001110010000111001101111111010001000001001111211122121221111211221111112221122222122211212222221212211111221222121111111111111111111111111111", "positions_angstrom": [[2.528, 2.356, 7.77], [2.456, 8.262, 10.883], [1.222, 10.141, 9.556], [9.384, 2.866, 5.498], [2.012, 3.654, 12.387], [9.395, 6.462, 12.221], [10.022, 1.715, 11.1], [5.701, 1.542, 8.156], [5.036, 2.016, 10.662], [1.583, 7.284, 9.941], [9.777, 0.232, 5.767], [1.792, 5.731, 10.417], [1.121, 2.605, 8.544], [8.524, 1.064, 10.987], [4.651, 5.591, 5.228], [5.046, 5.304, 8.382], [5.757, 1.38, 6.543], [10.196, 9.453, 9.639], [10.267, 6.33, 7.583], [7.9, 1.092, 12.445], [6.161, 8.542, 7.885], [0.676, 4.146, 8.388], [4.765, 7.813, 12.914], [8.3, 8.687, 6.216], [2.06, 7.514, 8.368], [2.782, 2.344, 6.152], [3.002, 0.461, 11.165], [6.246, 7.569, 5.442], [6.214, 5.723, 7.35], [9.026, 10.043, 10.598], [0.052, 7.887, 9.999], [9.047, 5.2, 11.278], [2.756, 3.814, 5.464], [6.211, 10.37, 6.068], [7.568, 1.924, 9.937], [10.495, 1.789, 7.703], [9.468, 9.701, 8.222], [2.093, 6.323, 6.059], [4.251, 1.66, 5.93], [4.025, 9.373, 9.245], [1.618, 2.829, 10.117], [6.092, 8.36, 10.603], [6.706, 8.83, 6.388], [8.045, 3.649, 6.084], [5.044, 6.788, 14.146], [4.178, 1.863, 13.153], [3.29, 5.213, 6.046], [8.213, 5.194, 14.393], [10.364, 4.24, 11.401], [4.741, 6.681, 9.206], [2.709, 9.721, 10.181], [5.681, 4.01, 9.189], [5.314, 10.293, 12.099], [7.692, 4.556, 11.866], [1.117, 7.121, 7.097], [4.392, 1.072, 11.789], [1.428, 1.684, 5.503], [7.371, 4.934, 5.256], [9.78, 4.975, 8.349], [1.45, 4.259, 10.983], [6.162, 5.963, 5.745], [6.855, 2.518, 6.107], [9.676, 9.382, 6.651], [8.59, 4.231, 7.524], [10.389, 1.69, 6.071], [5.25, 8.25, 9.212], [3.717, 4.89, 7.577], [0.492, 8.458, 6.406], [5.835, 8.78, 12.16], [9.02, 5.445, 9.694], [6.042, 2.418, 9.484], [7.04, 4.583, 13.384], [3.571, 9.197, 23.483], [3.165, 9.583, 16.644], [9.537, 4.265, 17.959], [0.95, 2.538, 18.828], [1.822, 2.796, 23.053], [1.823, 8.045, 23.05], [2.07, 7.457, 19.458], [7.074, 6.756, 23.419], [6.298, 2.853, 18.546], [3.571, 5.381, 21.952], [5.322, 8.044, 23.051], [1.143, 0.724, 13.476], [9.195, 7.931, 14.83], [3.601, 3.205, 18.727], [6.642, 7.847, 18.94], [0.076, 0.131, 21.952], [7.93, 6.123, 17.207], [7.15, 8.804, 13.1], [0.07, 3.947, 23.476], [5.321, 9.511, 21.663], [8.888, 5.975, 19.116], [1.896, 0.668, 19.239], [1.998, 5.778, 15.765], [8.216, 1.816, 14.273], [1.858, 4.396, 18.76], [1.888, 6.325, 17.683], [0.073, 6.757, 23.419], [3.574, 1.507, 23.425], [1.823, 4.26, 21.661], [6.53, 1.414, 17.306], [5.311, 4.388, 19.269], [8.825, 9.515, 21.659], [1.825, 1.534, 21.471], [8.826, 6.786, 21.465], [8.822, 2.794, 23.046], [0.073, 9.198, 23.477], [9.781, 2.238, 17.657], [7.07, 3.945, 23.472], [5.319, 1.532, 21.465], [7.074, 1.505, 23.416], [8.769, 9.642, 19.239], [5.191, 9.323, 19.392], [5.322, 6.783, 21.467], [7.126, 5.231, 19.832], [5.321, 2.795, 23.046], [8.822, 4.264, 21.658], [8.828, 1.535, 21.463], [0.072, 5.38, 21.951], [1.825, 6.782, 21.467], [7.073, 0.129, 21.95], [1.89, 9.233, 18.498], [3.572, 3.948, 23.478], [8.464, 0.738, 17.914], [7.072, 5.38, 21.95], [3.572, 0.13, 21.956], [1.219, 6.59, 13.989], [4.506, 8.177, 17.378], [3.757, 6.362, 15.019], [3.319, 5.404, 19.795], [10.459, 10.588, 19.77], [1.825, 9.509, 21.659], [8.824, 8.047, 23.047], [1.473, 9.162, 15.712], [3.572, 6.756, 23.422], [0.073, 1.506, 23.422], [5.32, 4.262, 21.656], [3.762, 8.05, 19.946], [7.073, 9.196, 23.476], [10.382, 5.3, 15.61], [8.226, 2.818, 16.2], [4.986, 2.29, 16.076], [3.674, 0.211, 19.905], [0.345, 5.52, 19.788], [2.282, 3.972, 16.591], [9.911, 2.806, 13.703], [4.084, 10.115, 15.048], [2.641, 0.938, 17.32], [3.452, 2.557, 17.012], [7.433, 8.882, 16.747], [8.672, 4.689, 16.285], [6.735, 0.531, 15.102], [0.666, 2.201, 12.529], [4.926, 1.126, 14.615], [6.158, 7.192, 17.259], [9.52, 7.86, 18.911], [5.229, 0.072, 17.783], [0.244, 1.492, 16.208], [6.749, 3.098, 13.861], [9.143, 10.441, 14.743], [5.331, 5.533, 17.658], [6.995, 10.258, 19.888], [5.728, 5.493, 13.441], [7.687, 9.145, 14.94], [9.898, 6.428, 14.075], [0.507, 10.538, 15.114], [6.163, 7.455, 15.178]]}, "run_times": ["melt and quench of 2 cells with the learned potential PET-MAD, 64 runs (168 atoms): 1,980 to 5,431 s each on 4 vCPUs (AMD EPYC, Intel Xeon).", "r²SCAN relaxation, 128 runs (168 atoms): 87 to 1,129 s each on 16 vCPUs (AMD EPYC, Intel Xeon).", "HSE06 single point, 4 runs (168 atoms): 411 to 964 s each on 16 vCPUs (AMD EPYC, Intel Xeon)."]}